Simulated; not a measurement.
{"formula": "Zn2Ga2O5", "space_group": "R3m", "property": "lattice thermal conductivity", "of": {"temperature_K": 300}, "method": {"name": "the phonons' Boltzmann equation with three-phonon, four-phonon and isotope scattering, and wave-like tunnelling between branches, on forces from r²SCAN", "program": "The DFT code, phono3py 4.13 and FourPhonon 1.3, with our own scripts for the force constants", "known_error": "In our test of r²SCAN near 300 K on 44 crystals that are bonded in three dimensions, it lay typically 13% above single crystals' measured values and 50% above polycrystals', and one in ten was off by a factor of 2."}, "notes": ["The crystal is taken as perfectly ordered, and any mixing of its elements on one kind of site, as in a solid solution, would usually lower the conductivity, and greatly if their masses differ widely.", "The conductivity is a mean over directions, for the perfect lattice as it is at 0 K, whether or not that survives to this temperature.", "The force constants were fitted to the forces in 158 randomly displaced supercells, with Born charges found by perturbation theory with r²SCAN.", "The strongest bonds set the cubic forces' share, which says little of a loosely held atom.", "The carriers' medians are weighted by the heat that each mode carries, and that of the free path needn't be the product of the other two. These medians follow whichever modes still carry the heat, so more scattering can raise them.", "Branches are counted from the lowest at each wavevector.", "The phonons' mesh has 1,089 wavevectors, and a listed mode's share of the heat is that of all its equivalent wavevectors together. The modes nearest Γ also stand for the longer waves that the mesh misses, so their shares, and those of the lowest frequencies, depend on the mesh.", "Tunnelling between branches is in the conductivity, and is left out of the shares of the heat and of the medians.", "The grains' walls are taken to scatter every phonon. The values by axis within one grain have the bulk crystal's tunnelling.", "An element's sites are numbered in the order in which the structure lists them.", "Wavevectors q are in the reciprocal axes of the conventional cell.", "The remaining notes are on the crystal's structure and ground state.", "The gap of an oxide of Zn, Cd, In or tetravalent Sn in r²SCAN is often half the real one."], "structure": {"cell": {"a": 3.176, "c": 33.635}, "sites": [["Zn", "3a", 0, 0, 0], ["Zn", "3a", 0, 0, 0.1598], ["Ga", "3a", 0, 0, 0.4133], ["Ga", "3a", 0, 0, 0.5798], ["O", "3a", 0, 0, 0.08], ["O", "3a", 0, 0, 0.2183], ["O", "3a", 0, 0, 0.3538], ["O", "3a", 0, 0, 0.4728], ["O", "3a", 0, 0, 0.9415]], "relaxed_in": "r²SCAN", "starting_structure": "a calculated one from the Alexandria database"}, "values": {"conductivity_W_per_m_K": 10, "conductivity_by_axis_W_per_m_K": {"a": 11, "b": 11, "c": 9.2}, "isotopically_pure_conductivity_W_per_m_K": 10, "conductivity_in_100_nm_grains_W_per_m_K": 7.0, "conductivity_by_axis_within_one_100_nm_grain_W_per_m_K": {"a": 8.3, "b": 8.3, "c": 4.2}, "frequency_below_which_heat_is_carried_in_100_nm_grains_cm-1": {"50%": 105, "90%": 293}, "percent_of_heat_by_the_lowest_three_branches_in_100_nm_grains": 44, "lattice_thermal_diffusivity_mm2_per_s": 3.5, "isochoric_heat_capacity_MJ_per_m3_K": 2.93, "heat_carriers": {"median_free_path_nm": 26, "median_speed_km_per_s": 2.9, "median_lifetime_ps": 8.3, "percent_of_heat_capacity_that_carries_half_the_heat": 1.9}, "frequency_below_which_heat_is_carried_cm-1": {"50%": 80, "90%": 218}, "percent_of_heat_by_frequency_cm-1": {"0 to 50": 29, "50 to 100": 31, "100 to 150": 17, "150 to 200": 10, "200 to 250": 5, "250 to 300": 2, "300 to 350": 4, "over 350": 3}, "percent_of_heat_by_branch": {"1": 22, "2": 23, "3": 11, "4": 9, "5": 5, "6": 2, "7 to 27": 28}, "modes_that_carry_the_most_heat": [{"branch": 2, "at": "q = (1/11, 0, 0)", "equivalent_wavevectors": 6, "frequency_cm-1": 32, "speed_km_per_s": 3.2, "lifetime_ps": 62, "percent_of_heat": 3.3}, {"branch": 3, "at": "q = (0, 0, 1/3)", "equivalent_wavevectors": 2, "frequency_cm-1": 24, "speed_km_per_s": 7.2, "lifetime_ps": 170, "percent_of_heat": 3.3}, {"branch": 2, "at": "q = (0, 1/11, 1/3)", "equivalent_wavevectors": 6, "frequency_cm-1": 36, "speed_km_per_s": 3.5, "lifetime_ps": 56, "percent_of_heat": 3.3}, {"branch": 1, "at": "q = (0, 0, 1/3)", "equivalent_wavevectors": 2, "frequency_cm-1": 10, "speed_km_per_s": 2.9, "lifetime_ps": 820, "percent_of_heat": 2.6}, {"branch": 2, "at": "q = (0, 0, 1/3)", "equivalent_wavevectors": 2, "frequency_cm-1": 10, "speed_km_per_s": 2.9, "lifetime_ps": 820, "percent_of_heat": 2.6}, {"branch": 4, "at": "q = (1/11, 0, 1/3)", "equivalent_wavevectors": 6, "frequency_cm-1": 76, "speed_km_per_s": 6.2, "lifetime_ps": 10, "percent_of_heat": 1.9}, {"branch": 3, "at": "q = (0, 0, 2/3)", "equivalent_wavevectors": 2, "frequency_cm-1": 47, "speed_km_per_s": 7.1, "lifetime_ps": 75, "percent_of_heat": 1.9}, {"branch": 2, "at": "q = (1/11, 0, 1/3)", "equivalent_wavevectors": 6, "frequency_cm-1": 35, "speed_km_per_s": 3.3, "lifetime_ps": 34, "percent_of_heat": 1.9}], "heat_capacity_weighted_anharmonic_linewidth_percent_of_frequency": 3.0, "cubic_forces_at_classical_thermal_displacements_percent_of_harmonic": 16, "four_phonon_percent_of_heat_carrying_phonons_scattering": 7, "tunnelling_percent_of_conductivity": 4}, "ground_state": {"method": "r²SCAN", "program": "dft", "energy_above_hull_meV_per_atom": 89, "magnetic_order": "none"}, "notes_on_the_results": {"notes": ["The conductivity would be 7% higher without four-phonon scattering, and unchanged in the relaxation-time approximation.", "Our own correction for the longest sound waves, which phono3py's mesh samples poorly, has taken 5% off the conductivity.", "Tunnelling isn't calculated again for the mean values without four-phonon scattering, with one isotope of each element and in grains, but is held at 0.41 W/(m K).", "By the fitted force constants, the lowest optical mode at Γ is 64 cm⁻¹, moving the atoms mostly perpendicular to c, with 66% of its kinetic energy on Ga (55% on Ga2 and 10% on Ga1), 21% on O and 14% on Zn; and the lowest mode of the waves that double the cell, at q = (0, 0, 3/2), is 36 cm⁻¹, moving the atoms mostly perpendicular to c, with 51% of its kinetic energy on Zn (26% on Zn2 and 25% on Zn1), 30% on Ga (30% on Ga1) and 19% on O. Under 40 cm⁻¹ the fit can be off by tens of cm⁻¹, and can hide a weak instability.", "A separate calculation of its harmonic spectrum, by frozen waves, found no imaginary mode at its own wavevectors."]}, "run_times": {"this_property": ["Drawing of randomly displaced supercells: 1 s on 4 vCPUs (Intel Xeon).", "r²SCAN single point, 114 runs: from 6 s (27 atoms, 24 k-points) to 62 s (45 atoms, 12 k-points) on 4 vCPUs, summing to 32 min.", "r²SCAN single point, 48 runs: from 5 s (36 atoms, 24 k-points) to 39 s (45 atoms, 24 k-points) on 16 vCPUs, summing to 11 min.", "r²SCAN DFPT permittivity and Born charges with their ground state (9 atoms, 169 k-points, further k-points of its own for the field's response): 52 s on 4 vCPUs (AMD EPYC 9R45).", "phono3py and FourPhonon, phonon Boltzmann transport with three-phonon scattering and randomly sampled four-phonon processes, after a fit of force constants to given forces (9 atoms, 1,089 three-phonon q-points): 6.7 min on 16 vCPUs (AMD EPYC).", "Together these used 6.9 vCPU-hours."]}}